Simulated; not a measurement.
{"material": "amorphous SiO₂/largely crystalline HfO₂ with an oxide layer of 50% Lu and 50% Nb, at 3.6×10¹⁴ cations/cm²", "family": "thinner and thicker dipole layers between amorphous silica and largely crystalline hafnia", "design": {"dopant": "Lu", "codopant": "Nb", "share": 50, "cations": 4}, "added_cations_1e14_per_cm2": {"Lu": 1.81, "Nb": 1.81}, "method": "Learned potentials made this structure. NEP89 quenched the two films, and PET-MAD relaxed them, and then, with every mass set to 25 u, melted the middle of the stack at 5000 K, held it at 3200 K for 4.5 ps, cooled it to 1400 K in 9 ps and then to 100 K, and relaxed it. r²SCAN at 500 eV (PAW, Γ point, dipole correction) then relaxed it for up to 12 steps, towards 0.12 eV/Å. Atoms tagged 0 stayed where the potentials put them, and those tagged 2 moved as one body. The undoped stacks' and crystalline oxides' values were calculated beforehand in the DFT code, with the same PAW files. A threshold shift is the vacuum step of a blank, which is the same stack with a layer of HfO₂, less this stack's. The blank's layer has as many cations as this one. What HSE06 adds to the blank is taken from a blank with eight. No cell was tested for whether bonds still join the silica to the hafnia.", "check_against_measurements": "At this dose the method failed its check. With La, Al and Y, mean shifts from the blank were 0.165 V off, where predicting no shift gives 0.166, though the three came out in the measured order. From the stack with no layer, which wasn't the check's zero, they were 0.05 V off. The measured values were interpolated or scaled from other doses, and the other elements and quantities are unchecked at this one. No measured shift was compared for Lu. No measured shift was compared for Nb.", "limits": "There is no silicon channel, gate metal or fixed charge, and the layer was put at the interface by hand. The potentials have no explicit long-range electrostatics. PET-MAD's energies favour large dipoles more than r²SCAN's do, so it probably exaggerates differences between layers. The slab's free faces can set its gap. The melt's height is fixed by an assumed volume for each oxide, which the added thickness mostly repeats.", "note": "This is one small glass. Its step scatters from glass to glass by 0.6 to 1.2 V, depending on the layer, so only the mean of many is a prediction. A state's shares are as the DFT code divides it among the atoms, and another division would give other shares.", "zero_of_the_shifts": "The blank only adds HfO₂ to HfO₂, which should shift nothing, yet its vacuum step lies 0.21 ± 0.05 V from that of the stack with no layer, for an unknown cause. So the zero of these shifts is unsure by about that much, and those from the blank were mostly more negative than the measured ones. This layer's mean shift is negative from the blank and positive from the stack with no layer, so the calculation doesn't show which way it moves a threshold.", "threshold_shift_of_all_cells_V": {"mean": -0.045, "standard_error": 0.076, "cells": 127, "mean_from_the_stack_with_no_layer": 0.175}, "r2SCAN": {"vacuum_step_hafnia_less_silica_eV": -0.938, "slab_gap_eV": 3.145, "highest_filled_state_shares": {"O": 0.95, "Si": 0.0, "Hf": 0.04, "Lu": 0.01, "Nb": 0.0}, "lowest_empty_state_shares": {"O": 0.32, "Si": 0.01, "Hf": 0.04, "Lu": 0.01, "Nb": 0.62}, "threshold_shift_V": -0.234, "largest_force_left_eV_per_angstrom": 0.085, "dopants": {"Lu": {"effective_coordination_number": 5.04, "oxygen_bond_angstrom": 2.19, "share_of_its_oxygens_on_Si": 0.17, "share_of_its_oxygens_on_Hf": 0.92}, "Nb": {"effective_coordination_number": 4.15, "oxygen_bond_angstrom": 1.903, "share_of_its_oxygens_on_Si": 0.22, "share_of_its_oxygens_on_Hf": 0.89}}, "Si_O_Si_bridges": 45, "oxygens_on_one_Si": 6, "O_O_bonds": 0}, "structure_from_the_learned_potentials": {"cell_angstrom": [10.5, 10.5, 28.0], "elements": "O Si O Si O O O Si O O Si Si O O Si Si O Si O Si O O O O O O Si O O Si Si O Si O O O O O O O O O Si O Si Si Si Si O O O O O O O O Si Si O O O O Si Si O O Si O O O O Si O O Hf O Hf O O O O O O O Hf Hf O Hf O O O O O O O O O O O Hf O Hf O O O Hf Hf O Hf O Hf O O O O Hf O O O O O Hf Hf Hf O Hf O Hf O O O O O Hf Hf O Hf Hf Hf O Hf O Hf O O O Lu O O O O Nb Lu O O Nb", "tags": "100110101110011100010110001110011100100000011001011110001000101100111110121121111111111222122111222222212111222122212121222111112221211222211122111111111111", "positions_angstrom": [[7.034, 1.122, 16.574], [8.084, 5.656, 6.595], [2.458, 1.23, 7.792], [0.793, 2.335, 13.178], [4.14, 6.278, 9.95], [4.621, 7.228, 5.5], [2.552, 2.915, 9.847], [8.967, 0.831, 7.18], [3.053, 8.673, 14.573], [6.318, 9.123, 11.051], [3.084, 3.193, 11.355], [7.81, 8.662, 6.797], [7.625, 8.585, 8.43], [8.249, 6.713, 10.523], [3.1, 6.287, 11.195], [6.978, 9.474, 9.609], [8.011, 5.58, 8.224], [2.859, 3.557, 5.762], [8.404, 7.239, 6.268], [7.384, 6.016, 11.722], [5.014, 1.647, 7.238], [0.19, 8.995, 13.885], [7.576, 2.797, 11.679], [6.356, 9.006, 6.165], [0.539, 3.223, 7.96], [4.599, 8.04, 7.964], [6.156, 3.274, 10.936], [9.259, 4.342, 10.205], [6.914, 7.226, 12.667], [5.016, 5.669, 5.914], [3.93, 6.607, 8.39], [8.471, 9.951, 10.128], [1.238, 7.38, 9.21], [2.835, 4.76, 11.663], [9.648, 1.973, 6.231], [4.716, 5.544, 7.492], [10.248, 3.289, 12.387], [10.43, 6.488, 8.948], [6.643, 5.344, 5.83], [5.637, 10.237, 8.754], [2.336, 6.854, 8.148], [2.965, 3.714, 7.374], [6.07, 1.26, 8.385], [6.32, 4.926, 11.046], [3.366, 7.16, 13.936], [10.417, 3.417, 6.441], [4.815, 8.59, 6.434], [10.013, 9.97, 12.791], [9.85, 0.458, 8.474], [0.123, 9.954, 11.248], [8.404, 9.572, 12.793], [1.338, 2.961, 14.566], [1.73, 6.999, 10.708], [3.967, 4.629, 5.167], [7.546, 1.38, 7.738], [0.984, 8.976, 9.039], [6.959, 8.854, 12.543], [3.644, 0.997, 6.649], [3.87, 9.921, 6.219], [9.304, 4.615, 6.21], [4.695, 2.916, 11.612], [1.226, 3.705, 5.459], [9.048, 5.781, 9.443], [8.906, 3.811, 11.714], [8.76, 9.914, 6.392], [3.258, 1.998, 5.403], [10.108, 9.901, 9.688], [3.712, 7.214, 12.355], [6.081, 2.426, 9.55], [8.408, 5.092, 12.581], [2.186, 2.219, 12.294], [2.073, 2.758, 8.326], [2.309, 3.626, 16.903], [3.225, 9.052, 21.011], [2.833, 2.056, 15.731], [8.395, 5.139, 18.479], [1.472, 7.938, 21.296], [6.271, 6.097, 17.328], [1.543, 7.712, 19.16], [4.841, 6.994, 14.67], [8.451, 7.888, 19.115], [0.98, 7.258, 16.413], [8.091, 10.433, 18.786], [5.002, 7.924, 19.196], [3.385, 10.356, 18.736], [3.222, 3.392, 18.644], [5.928, 9.398, 13.699], [10.223, 0.025, 22.399], [8.472, 4.123, 22.825], [4.971, 4.122, 22.833], [4.327, 5.145, 18.863], [8.474, 1.317, 22.774], [1.475, 9.377, 22.823], [3.362, 8.936, 17.317], [3.334, 6.052, 16.745], [1.4, 3.048, 19.297], [10.222, 9.052, 21.01], [8.471, 9.374, 22.825], [4.972, 6.565, 22.775], [3.224, 5.272, 22.401], [10.22, 1.275, 20.814], [3.225, 0.022, 22.402], [1.47, 6.566, 22.768], [8.358, 2.714, 19.24], [1.469, 1.318, 22.772], [10.261, 7.266, 18.133], [10.069, 3.658, 18.392], [8.884, 6.931, 16.434], [6.723, 0.023, 22.401], [3.225, 3.803, 21.01], [8.471, 2.687, 21.299], [4.442, 3.508, 15.343], [6.719, 3.804, 21.012], [3.224, 1.276, 20.819], [4.973, 9.373, 22.828], [10.163, 0.282, 18.693], [6.717, 6.526, 20.819], [1.8, 0.42, 15.75], [6.72, 9.054, 21.009], [1.528, 10.473, 19.228], [10.222, 6.525, 20.815], [8.471, 7.938, 21.299], [6.721, 5.272, 22.403], [3.31, 7.048, 18.455], [10.363, 9.294, 17.329], [1.111, 9.09, 15.64], [6.099, 8.896, 16.551], [5.02, 5.421, 15.857], [1.475, 4.124, 22.825], [3.224, 6.526, 20.818], [4.976, 1.316, 22.778], [10.271, 1.84, 17.615], [8.474, 6.564, 22.769], [6.816, 1.537, 18.452], [6.343, 4.724, 18.945], [10.224, 3.801, 21.01], [4.973, 7.936, 21.3], [1.474, 2.687, 21.298], [10.224, 5.272, 22.398], [10.428, 0.967, 13.31], [6.757, 8.883, 18.498], [9.619, 4.184, 16.338], [4.972, 2.685, 21.302], [6.721, 1.278, 20.817], [6.909, 4.733, 15.076], [2.306, 6.03, 14.219], [6.318, 2.549, 15.364], [0.59, 5.402, 18.106], [5.2, 2.834, 19.253], [4.577, 0.719, 15.262], [3.473, 1.567, 17.703], [8.112, 5.311, 16.51], [1.293, 5.213, 15.888], [5.477, 10.487, 18.826], [6.576, 3.536, 17.328], [4.871, 9.382, 15.275]]}, "structure_after_r2SCAN": {"cell_angstrom": [10.5, 10.5, 28.0], "elements": "O Si O Si O O O Si O O Si Si O O Si Si O Si O Si O O O O O O Si O O Si Si O Si O O O O O O O O O Si O Si Si Si Si O O O O O O O O Si Si O O O O Si Si O O Si O O O O Si O O Hf O Hf O O O O O O O Hf Hf O Hf O O O O O O O O O O O Hf O Hf O O O Hf Hf O Hf O Hf O O O O Hf O O O O O Hf Hf Hf O Hf O Hf O O O O O Hf Hf O Hf Hf Hf O Hf O Hf O O O Lu O O O O Nb Lu O O Nb", "tags": "100110101110011100010110001110011100100000011001011110001000101100111110121121111111111222122111222222212111222122212121222111112221211222211122111111111111", "positions_angstrom": [[6.896, 0.858, 16.482], [8.084, 5.656, 6.595], [2.458, 1.23, 7.792], [0.769, 2.234, 13.124], [4.137, 6.24, 9.936], [4.621, 7.228, 5.5], [2.55, 2.88, 9.842], [8.967, 0.831, 7.18], [2.989, 8.494, 14.553], [6.313, 9.047, 11.025], [3.08, 3.141, 11.352], [7.81, 8.662, 6.797], [7.625, 8.585, 8.43], [8.264, 6.68, 10.533], [3.088, 6.235, 11.174], [6.969, 9.468, 9.605], [8.011, 5.58, 8.224], [2.859, 3.557, 5.762], [8.404, 7.239, 6.268], [7.406, 5.962, 11.724], [5.014, 1.647, 7.238], [0.136, 8.872, 13.84], [7.573, 2.748, 11.641], [6.356, 9.006, 6.165], [0.539, 3.223, 7.96], [4.599, 8.04, 7.964], [6.148, 3.247, 10.933], [9.258, 4.311, 10.162], [6.926, 7.159, 12.671], [5.016, 5.669, 5.914], [3.93, 6.607, 8.39], [8.448, 9.979, 10.118], [1.238, 7.38, 9.211], [2.827, 4.708, 11.635], [9.648, 1.973, 6.231], [4.716, 5.544, 7.492], [10.253, 3.183, 12.291], [10.43, 6.488, 8.948], [6.643, 5.344, 5.83], [5.637, 10.237, 8.754], [2.336, 6.854, 8.148], [2.965, 3.714, 7.374], [6.07, 1.26, 8.385], [6.321, 4.891, 11.056], [3.332, 7.002, 13.906], [10.417, 3.417, 6.441], [4.815, 8.59, 6.434], [9.973, 9.881, 12.777], [9.85, 0.458, 8.474], [0.093, 9.874, 11.242], [8.353, 9.534, 12.782], [1.274, 2.85, 14.525], [1.726, 6.964, 10.697], [3.967, 4.629, 5.167], [7.546, 1.38, 7.738], [0.984, 8.976, 9.039], [6.929, 8.783, 12.528], [3.644, 0.997, 6.649], [3.87, 9.921, 6.219], [9.304, 4.615, 6.21], [4.692, 2.873, 11.612], [1.226, 3.705, 5.459], [9.056, 5.769, 9.438], [8.912, 3.748, 11.66], [8.76, 9.914, 6.392], [3.258, 1.998, 5.403], [10.092, 9.891, 9.683], [3.705, 7.145, 12.338], [6.061, 2.428, 9.536], [8.446, 5.026, 12.551], [2.185, 2.142, 12.271], [2.073, 2.758, 8.326], [2.251, 3.443, 16.834], [3.109, 8.8, 20.915], [2.758, 1.866, 15.681], [8.308, 4.908, 18.369], [1.357, 7.685, 21.2], [6.201, 5.843, 17.224], [1.42, 7.466, 19.075], [4.801, 6.819, 14.637], [8.346, 7.652, 19.024], [0.906, 7.042, 16.337], [7.97, 10.207, 18.71], [4.891, 7.676, 19.104], [3.256, 10.165, 18.673], [3.122, 3.194, 18.579], [5.87, 9.302, 13.658], [10.108, -0.228, 22.303], [8.356, 3.87, 22.729], [4.855, 3.869, 22.737], [4.25, 4.93, 18.761], [8.359, 1.064, 22.678], [1.36, 9.124, 22.727], [3.223, 8.737, 17.259], [3.257, 5.847, 16.654], [1.293, 2.823, 19.203], [10.107, 8.8, 20.914], [8.356, 9.122, 22.729], [4.857, 6.313, 22.68], [3.109, 5.02, 22.305], [10.104, 1.023, 20.719], [3.109, -0.231, 22.306], [1.354, 6.314, 22.672], [8.219, 2.499, 19.141], [1.353, 1.065, 22.676], [10.155, 7.02, 18.039], [9.958, 3.422, 18.291], [8.812, 6.692, 16.306], [6.608, -0.23, 22.306], [3.11, 3.55, 20.914], [8.356, 2.434, 21.203], [4.364, 3.281, 15.231], [6.603, 3.551, 20.916], [3.109, 1.023, 20.723], [4.858, 9.121, 22.733], [10.043, 0.037, 18.62], [6.602, 6.274, 20.724], [1.71, 0.239, 15.683], [6.605, 8.802, 20.913], [1.401, 10.216, 19.181], [10.107, 6.272, 20.719], [8.356, 7.685, 21.203], [6.606, 5.019, 22.307], [3.193, 6.834, 18.356], [10.252, 9.062, 17.255], [1.039, 8.903, 15.614], [5.987, 8.669, 16.507], [4.929, 5.188, 15.771], [1.36, 3.872, 22.729], [3.108, 6.273, 20.722], [4.861, 1.064, 22.682], [10.155, 1.594, 17.542], [8.359, 6.311, 22.673], [6.695, 1.299, 18.358], [6.268, 4.478, 18.849], [10.108, 3.548, 20.914], [4.857, 7.683, 21.204], [1.359, 2.434, 21.202], [10.108, 5.02, 22.302], [10.391, 0.879, 13.28], [6.641, 8.651, 18.453], [9.517, 3.936, 16.241], [4.856, 2.433, 21.206], [6.606, 1.025, 20.722], [6.815, 4.525, 14.958], [2.288, 5.848, 14.141], [6.254, 2.312, 15.257], [0.497, 5.161, 18.001], [5.1, 2.602, 19.156], [4.465, 0.528, 15.224], [3.355, 1.366, 17.644], [8.019, 5.087, 16.389], [1.217, 4.997, 15.792], [5.353, 10.254, 18.756], [6.47, 3.3, 17.208], [4.798, 9.201, 15.228]]}, "run_times": ["melt and quench of 2 cells with the learned potential PET-MAD, 64 runs (156 atoms): 2,317 to 8,830 s each on 4 vCPUs (AMD EPYC, Intel Xeon).", "r²SCAN relaxation, 128 runs (156 atoms): 82 to 700 s each on 16 vCPUs (AMD EPYC, Intel Xeon).", "HSE06 single point, 4 runs (156 atoms): 394 to 645 s each on 16 vCPUs (AMD EPYC, Intel Xeon)."]}